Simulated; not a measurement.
{"formula": "BaNbS4", "space_group": "C2/c", "property": "Bader charges", "method": {"name": "r²SCAN+rVV10, with Bader's analysis of the density", "program": "our DFT code", "known_error": "In our tests on over 100 crystals, our DFT code's and VASP's mean charges of an element differed by 0.01 e in the median, and by about 0.3 e at most, in perchlorates, where our DFT code's match a calculation with all the electrons."}, "notes": ["Sites are numbered by element in the order of the structure's list, and are given only where an element's atoms differ by 0.05 e or more.", "A Bader charge is not an oxidation state: in a salt it's usually smaller, and in an alloy it also counts how the atoms share the space.", "Our own script averages the atoms' charges, and gives any maximum of the density on a bond between two like atoms of a non-metal or metalloid to those atoms.", "Electrons between the atoms, as in an electride, count as an atom's unless the density has a maximum there."], "structure": {"cell": {"a": 7.408, "b": 13.67, "c": 6.002, "beta": 96.2}, "sites": [["Ba", "4e", 0, 0.1314, 0.25], ["Nb", "4e", 0, 0.5379, 0.25], ["S", "8f", 0.0916, 0.2911, 0.6314], ["S", "8f", 0.2297, 0.4502, 0.0897]], "relaxed_in": "r²SCAN+rVV10", "starting_structure": "a calculated one from the Alexandria database"}, "values": {"mean_charges_e": {"Ba": 1.51, "Nb": 1.8, "S": -0.83}, "charges_of_unlike_sites_e": {"S1": -0.59, "S2": -1.07}, "mean_basin_volumes_Å3": {"Ba": 26.6, "Nb": 12.9, "S": 27.9}}, "ground_state": {"method": "r²SCAN+rVV10", "program": "our DFT code", "energy_above_hull_meV_per_atom": 129, "magnetic_order": "none"}, "run_times": {"this_property": ["Our DFT code, r²SCAN+rVV10 single point with Bader charges (12 atoms, 324 k-points): 17 s on 16 vCPUs (AMD EPYC)."]}}